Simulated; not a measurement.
{"formula": "KVCl4", "space_group": "I-4", "property": "magnetic ground state among collinear orders", "method": {"name": "r²SCAN+U+rVV10 (U = 1 eV on V)", "program": "dft", "known_error": "On oxides and halides with a U in our tests, it told rightly whether a magnet has a net moment or is an antiferromagnet in 158 of 184, missed measured ordered moments by 0.3 μB on average, and gave an order to 10 of 11 that really have none."}, "notes": ["The moments are spins alone, and a site's is that within a sphere whose radius is about 0.4 of its atom's shortest bond.", "In our tests on five chlorides and bromides, the gap in r²SCAN with a U was up to 1.5 eV too narrow."], "caution": "Some of these results are doubtful; see the notes after them.", "structure": {"cell": {"a": 7.886, "c": 5.351}, "sites": [["K", "2a", 0, 0, 0], ["V", "2c", 0, 0.5, 0.25], ["Cl", "8g", 0.1222, 0.3006, 0.4845]], "relaxed_in": "r²SCAN+U+rVV10 (U = 1 eV on V)", "starting_structure": "a calculated one from the Alexandria database"}, "values": {"magnetic_order": "ferromagnetic", "kind_of_order_is_decided_in_this_method": false, "net_moment_μB_per_formula_unit": 2.0, "magnetisation_T": 0.14, "site_moments_μB": {"V": 1.66}, "list_of_orders": [{"order": "parallel spins", "energy_meV_per_magnetic_atom": 0}, {"order": "spins opposed in all of the V–V pairs at 5.35 Å and half at 6.18 Å", "energy_meV_per_magnetic_atom": 0.0}, {"order": "spins opposed in none of the V–V pairs at 5.35 Å and half at 6.18 Å", "energy_meV_per_magnetic_atom": 0.2}, {"order": "spins opposed in none of the V–V pairs at 5.35 Å and all at 6.18 Å", "energy_meV_per_magnetic_atom": 0.4}]}, "ground_state": {"method": "r²SCAN+U+rVV10", "program": "dft", "energy_above_hull_meV_per_atom": 100}, "notes_on_the_results": {"notes": ["By their coarse meshes of k-points, the list's energies can be several meV off.", "The lowest orders that were compared lie within 1 meV per magnetic atom of each other, so in this method the crystal would order only below about 10 K, if at all, unless other pairs of spins couple more strongly.", "The magnetic order is undecided, since the lowest states are too close to rank with confidence. One of them has opposed spins and no net moment, and the values are for another.", "This is the lowest state found from nine collinear starts. The list's distances and energies, per V, are from rougher runs with fewer k-points, on the structure relaxed from parallel spins. With the full k-points, and relaxed only where that promised a gain, the best other state lies within 0.1 meV per V of it. The gap depends on the order: in r²SCAN+U+rVV10 and on the same k-points, another state, with opposed spins and no net moment, has a gap that is 0.10 eV wider. In the rougher runs, an opposed order at +0.4 meV per V has a gap in r²SCAN+U+rVV10 that is 0.17 eV wider than parallel spins'. The list leaves out the state without moments, which lies at +1925.", "The electrons with a U may settle in several states, and this is the lowest that a search found in this cell."]}}